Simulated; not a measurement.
{"formula": "MgFeF5", "space_group": "P2_1/c", "property": "magnetic ground state among collinear orders", "method": {"name": "r²SCAN+U (U = 2.5 eV on Fe)", "program": "dft", "known_error": "On oxides and halides with a U in our tests, it told rightly whether a magnet has a net moment or is an antiferromagnet in 158 of 184, missed measured ordered moments by 0.3 μB on average, and gave an order to 10 of 11 that really have none. Its competing phases and elements may have used any of our builds. Put on one zero, their energies agreed within 0.13 meV per atom in nine of ten, but about one magnetic run in fifty ended in another state."}, "notes": ["The moments are spins alone, and a site's is that within a sphere whose radius is about 0.4 of its atom's shortest bond.", "A label such as F1 counts that element's sites, in the structure's order.", "In our tests on five chlorides and bromides, the gap in r²SCAN with a U was up to 1.5 eV too narrow. We have tested no fluoride, whose gap may be several eV too narrow."], "caution": "Some of these results are doubtful; see the notes after them.", "structure": {"cell": {"a": 5.053, "b": 9.605, "c": 7.423, "beta": 109.14}, "sites": [["Mg", "4e", 0.0217, 0.0136, 0.2222], ["Fe", "4e", 0.3953, 0.2388, 0.6238], ["F", "4e", 0.0915, 0.1138, 0.6109], ["F", "4e", 0.1425, 0.1075, 1.0093], ["F", "4e", 0.291, 0.6415, 0.3376], ["F", "4e", 0.3298, 0.1797, 0.3563], ["F", "4e", 0.3649, 0.5911, 0.7709]], "relaxed_in": "r²SCAN+U (U = 2.5 eV on Fe)", "starting_structure": "a calculated one from the Materials Project"}, "values": {"magnetic_order": "antiferromagnetic", "kind_of_order_is_decided_in_this_method": true, "net_moment_μB_per_formula_unit": 0.0, "site_moments_μB": {"Fe": [4.03, -4.03], "F1": [0.09, -0.09], "F2": [0.07, -0.07], "F3": [0.1, -0.1], "F5": [0.12, -0.12]}, "list_of_orders": [{"order": "the ground state's order (spins opposed in all of the Fe–Fe pairs at 3.72 Å, none at 5.05 Å, none at 5.14 Å and all at 5.18 Å)", "energy_meV_per_magnetic_atom": -23}, {"order": "spins opposed in all of the Fe–Fe pairs at 3.72 Å, all at 5.05 Å, all at 5.14 Å and none at 5.18 Å", "energy_meV_per_magnetic_atom": -23}, {"order": "spins opposed in all of the Fe–Fe pairs at 3.72 Å, all at 5.05 Å, none at 5.14 Å and all at 5.18 Å", "energy_meV_per_magnetic_atom": -23}, {"order": "spins opposed in all of the Fe–Fe pairs at 3.72 Å, none at 5.05 Å, all at 5.14 Å and none at 5.18 Å", "energy_meV_per_magnetic_atom": -23}, {"order": "parallel spins", "energy_meV_per_magnetic_atom": 0}]}, "ground_state": {"method": "r²SCAN+U", "program": "dft", "energy_above_hull_meV_per_atom": 59}, "notes_on_the_results": {"notes": ["By their coarse meshes of k-points, the list's energies can be several meV off.", "Spins are opposed in all of the Fe–Fe pairs at 3.72 Å and in none at 5.05 Å. The spins form alternating (1 0 −1) layers, 2.4 Å apart.", "This is the lowest state found from 15 collinear starts. The list's distances and energies, per Fe, are from rougher runs with fewer k-points, on the structure relaxed from parallel spins. With the two compared states relaxed and with the full k-points, this state lies 24 meV per Fe below parallel spins. The list leaves out further states, from −12.2 up."]}}